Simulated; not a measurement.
{"formula": "CaAl6(SO4)4(OH)12", "space_group": "R-3m", "property": "lattice thermal conductivity", "of": {"temperature_K": 600}, "method": {"name": "the phonons' Boltzmann equation with three-phonon, four-phonon and isotope scattering, and wave-like tunnelling between branches, on forces from r²SCAN+rVV10", "program": "The DFT code, phono3py 4.13 and FourPhonon 1.3, with our own scripts for the force constants", "known_error": "In our tests near 300 K, some in PBEsol, crystals that were too anharmonic for this method or had imaginary modes came out at 0.3 to 4 times the measured value."}, "notes": ["The crystal is taken as perfectly ordered, and any mixing of its elements on one kind of site, as in a solid solution, would usually lower the conductivity, and greatly if their masses differ widely.", "But for a few atoms, the crystal's cell is nearly 2 copies of a smaller one. The smaller cell's bands and phonon branches are folded into this one's zone, so a gap may be direct, or a state or mode lie at Γ, only by that folding.", "An element's sites are numbered in the order in which the structure lists them.", "Wavevectors q are in the reciprocal axes of the conventional cell.", "The remaining notes are on the crystal's structure and ground state.", "The gap in r²SCAN+rVV10 is typically 20 to 30% too narrow, by our tests."], "caution": "Some of these results are doubtful; see the notes after them.", "structure": {"cell": {"a": 6.962, "c": 32.873}, "sites": [["Ca", "3a", 0, 0, 0], ["Al", "18h", 0.1653, 0.8347, 0.5842], ["H", "18h", 0.1339, 0.8661, 0.7239], ["H", "18h", 0.1445, 0.8555, 0.2199], ["S", "6c", 0, 0, 0.1519], ["S", "6c", 0, 0, 0.3429], ["O", "6c", 0, 0, 0.1963], ["O", "6c", 0, 0, 0.2986], ["O", "18h", 0.116, 0.884, 0.1368], ["O", "18h", 0.1159, 0.8841, 0.6419], ["O", "18h", 0.1213, 0.8787, 0.9353], ["O", "18h", 0.1298, 0.8702, 0.4267]], "relaxed_in": "r²SCAN+rVV10", "starting_structure": "a calculated one from the Materials Project"}, "values": {"conductivity_W_per_m_K": null}, "ground_state": {"method": "r²SCAN+rVV10", "program": "dft", "energy_above_hull_meV_per_atom": 0, "magnetic_order": "none"}, "notes_on_the_results": {"notes": ["The conductivity isn't settled, since the calculation gives its phonons a mean width of 30.0% of their frequencies, counting none as over 100%, which is too wide for the method, whose limit is 8%. That width may be the method's error, since the crystal has stiff bonds, with phonons up to 3658 cm⁻¹, and where such bonds swing, as in a molecular ion, this method can overstate four-phonon scattering. Without four-phonon scattering, whose calculated rates are unsure once they are so high, the mean width would be 3.6%. The fitted force constants give no imaginary phonon.", "Much of the heat would pass by tunnelling between modes, which this method overestimates in a crystal of weakly bound layers, chains or molecules. The solution itself came to 1.50 W/(m K), as a mean over directions. That and the figures below may be far off, and count as no values. In our tests, crystals that were too anharmonic mostly came out at 0.4 to 0.9 times their measured conductivities, but CuI at 4 times. The force constants were fitted to the forces in 28 randomly displaced supercells, with Born charges found by perturbation theory with r²SCAN.", "By direction, the solution came to 1.70 W/(m K) in the plane of a and b, and 1.10 along c. The lowest isn't settled, since much of it is tunnelling between modes, which this method overestimates across weakly bound layers or chains.", "The heat capacity is 3.55 MJ/(m³ K). In displacements as large as classical thermal motion's, the cubic forces are 20% of the harmonic ones. The strongest bonds set that figure, which says little of a loosely held atom. Over all the modes, most of which carry little heat, the phonons' widths are on average 30.0% of their frequencies, and would be 3.6% without four-phonon scattering. Four-phonon collisions make 47% of the scattering of those that carry the heat.", "Half of the heat is carried by phonons below 59 cm⁻¹, and nine tenths below 202, in a spectrum that reaches 3658 and whose widest gap runs from 1278 to 3525. Half is carried by free paths of over 6.0 nm, in modes that hold 0.26% of the heat capacity. Half is carried by phonons that are faster than 3.9 km/s, and half by those that live longer than 1.6 ps. These medians follow whichever modes still carry the heat, so more scattering can raise them.", "By frequency, in steps of 50 cm⁻¹ from zero, the shares of the heat are 20, 56, 9, 4, 2, 1, 1, 1 and 0%, with 5% above 450. By branch, counted from the lowest at each wavevector, the first 6 carry 16, 41, 18, 2, 1 and 1%, and the other 147 together 21%.", "These are the 8 modes with the largest shares of the heat on this mesh of 225 wavevectors, each with its number of equivalent wavevectors, its frequency, speed and lifetime, and their joint share: branch 2 at q = (0, 1/5, 1/3), ×6, 55 cm⁻¹, 4.1 km/s, 6.3 ps, 9.3%; branch 2 at q = (1/5, 0, 0), ×6, 53 cm⁻¹, 4.1 km/s, 4.8 ps, 8.1%; branch 2 at q = (1/5, 0, 1/3), ×6, 55 cm⁻¹, 4.1 km/s, 3.7 ps, 5.6%; branch 3 at q = (0, 0, 1/3), ×2, 19 cm⁻¹, 5.4 km/s, 21 ps, 4.5%; branch 2 at q = (0, 1/5, 2/3), ×6, 59 cm⁻¹, 3.8 km/s, 4.1 ps, 4.3%; branch 2 at q = (1/5, 0, 2/3), ×6, 59 cm⁻¹, 3.9 km/s, 3.0 ps, 3.4%; branch 3 at q = (1/5, 0, 0), ×6, 86 cm⁻¹, 6.0 km/s, 0.85 ps, 3.1%; branch 3 at q = (0, 1/5, 1/3), ×6, 87 cm⁻¹, 5.3 km/s, 1.2 ps, 2.9%. The modes nearest Γ also stand for the longer waves that the mesh misses, so their shares, and those of the lowest frequencies, depend on the mesh. The four-phonon rates are sampled at random, so the lifetime and share of a mode that is scattered mostly that way can be far off.", "It would be 56% higher without four-phonon scattering, the same with one isotope of each element, and 1% higher by relaxation times. Tunnelling between modes gives 65% of it, or 0.97 W/(m K), which is left out of the shares of the heat above. Our own correction for the longest sound waves, which phono3py's mesh samples poorly, gives 3% of the conductivity. In grains of 100 nm, whose walls scatter every phonon, it is 1.45 W/(m K), or 97% as much. That includes 0.97 W/(m K) of tunnelling, which was calculated again with the walls' scattering added to the modes' widths. Of the heat in those grains, tunnelling aside, half is carried below 65 cm⁻¹ and nine tenths below 231, and the lowest three branches carry 72%. Tunnelling isn't calculated again for the mean values without four-phonon scattering and with one isotope of each element, but is held at 0.97 W/(m K).", "By the fitted force constants, the lowest optical mode at Γ is 95 cm⁻¹, moving the atoms mostly perpendicular to c, with 56% of its kinetic energy on O (17% on O3 and 15% on O6), 26% on Al and 15% on S (11% on S1); and the lowest mode of the waves that double the cell, at q = (0, 0, 3/2), is 49 cm⁻¹, moving the atoms mostly perpendicular to c, with 53% of its kinetic energy on O (14% on O5 and 14% on O4), 21% on Al, 14% on S and 10% on Ca. A mode can be low because its atoms are heavy, so these shares needn't show which atom is held most loosely.", "At 600 K its phonons are strongly damped. Heat then also shifts their frequencies, which is left out, and can change the value by a third or more. The widths and the four-phonon share may be too high, and the conductivity too low, since the crystal has stiff bonds, with phonons up to 3658 cm⁻¹, and where such bonds swing, as in a molecular ion, this method can overstate four-phonon scattering. Hydrogen's zero-point motion is large, and its effect on the force constants is left out. In our test, r²SCAN gave LiH 1.5 times its measured conductivity, and NaH 3 times a pressed pellet's.", "A separate calculation of its harmonic spectrum, by frozen waves, found no imaginary mode at its own wavevectors."]}, "run_times": {"this_property": ["Drawing of randomly displaced supercells: 3 s on 4 vCPUs (AMD EPYC).", "r²SCAN+rVV10 single point, 32 runs: from 7 s (153 atoms, 1 k-point) to 48 s (255 atoms, 6 k-points) on 16 vCPUs (AMD EPYC), summing to 9.3 min.", "r²SCAN DFPT permittivity and Born charges with their ground state (51 atoms, 25 k-points, further k-points of its own for the field's response): 18 s on 16 vCPUs (AMD EPYC).", "phono3py and FourPhonon, phonon Boltzmann transport with three-phonon scattering and randomly sampled four-phonon processes, after a fit of force constants to given forces (51 atoms, 225 three-phonon q-points): 15 min on 16 vCPUs (AMD EPYC).", "Together these used 6.5 vCPU-hours."]}}